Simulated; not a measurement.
{"series": "The cleavage of Na3As-type IrAl3", "what_changes": "the plane", "about": "These values are gathered from the members' own records, and the series may have further members that aren't given here. A pair of members is compared in the methods that have both. The methods disagree on it if two put it in opposite orders, each by more than any stated margin, and it's otherwise too close to tell if one is within that margin. Signs are counted likewise. A percentage is null where the mean size is within the margin. Agreement between methods doesn't show that they're right.", "quantities": [{"quantity": "the lowest relaxed work of separation, in J/m²", "methods_and_checks": ["The work of separation is the energy to part the crystal at a cut, per unit area, and so is the sum of the two new faces' energies. The rigid one moves the two sides apart with no atom relaxed, and the traction is its slope with the opening. r²SCAN relaxed a member in VASP 6.6.1 (a patched build), and any other functional is a single point on its structures, strained to its own lattice but for HSE06 and r²SCAN+rVV10. The main method missed its check against published measurements, most of them taken from abstracts or at second hand: Griffith's toughness was off by 64% (1.3 MPa√m) at the median of 12 measured planes of metallic crystals, and too low in 9, as plastic flow adds to the real one, and the order was right in 60% of the pairs whose measurements differ by over 30%. The plane of lowest toughness was one that is seen to cleave most readily in 36 of 47 crystals."], "members": [{"member": "(0 0 0 1)", "note": "r²SCAN gave the host's atoms at the faces moments of up to 0.16 μB, though the crystal isn't a magnet. It tends to overstate metals' magnetism. The wider slab's relaxation reaches its held middle, whose bonds changed by up to 4.2% and whose forces reach 0.3 eV/Å. So a thicker slab may give a lower work.", "r2SCAN": 2.69, "PBEsol": 2.87, "RPBE": 2.24, "r2SCAN+rVV10": 3.11}, {"member": "(1 0 -1 0)", "note": "No wider cell was searched.", "r2SCAN": 2.56, "PBEsol": 2.72, "RPBE": 2.13, "r2SCAN+rVV10": 2.97}, {"member": "(0 1 -1 2)", "note": "No wider cell was searched. From either of two starts, a single point for PBEsol's value kept under half the moments of the state that it repeats, so it may be another magnetic state's. From either of two starts, a single point for RPBE's value kept under half the moments of the state that it repeats, so it may be another magnetic state's.", "r2SCAN": 2.89, "PBEsol": 3.0, "RPBE": 2.36, "r2SCAN+rVV10": 3.31}, {"member": "(1 1 -2 0)", "note": "No wider cell was searched.", "r2SCAN": 2.66, "PBEsol": 2.77, "RPBE": 2.16, "r2SCAN+rVV10": 3.06}], "agreement": {"margin": 0.03, "all methods": {"on_each_member's_sign": {"agree": 4, "disagree": 0}, "on_each_pair's_order": {"agree": 4, "disagree": 0, "too_close_to_tell": 2}}, "PBEsol against r2SCAN": {"on_each_member's_sign": {"agree": 4, "disagree": 0}, "on_each_pair's_order": {"agree": 5, "disagree": 0, "too_close_to_tell": 1}, "mean_difference": 0.14, "mean_absolute_difference_as_percent_of_the_mean_size": 5.2, "mean_absolute_difference_in_changes_between_members_as_percent_of_their_mean_size": 25.5}, "RPBE against r2SCAN": {"on_each_member's_sign": {"agree": 4, "disagree": 0}, "on_each_pair's_order": {"agree": 4, "disagree": 0, "too_close_to_tell": 2}, "mean_difference": -0.478, "mean_absolute_difference_as_percent_of_the_mean_size": 17.7, "mean_absolute_difference_in_changes_between_members_as_percent_of_their_mean_size": 34.3}, "r2SCAN+rVV10 against r2SCAN": {"on_each_member's_sign": {"agree": 4, "disagree": 0}, "on_each_pair's_order": {"agree": 5, "disagree": 0, "too_close_to_tell": 1}, "mean_difference": 0.412, "mean_absolute_difference_as_percent_of_the_mean_size": 15.3, "mean_absolute_difference_in_changes_between_members_as_percent_of_their_mean_size": 6.9}}}, {"quantity": "the rigid work of separation, in J/m²", "methods_and_checks": ["The work of separation is the energy to part the crystal at a cut, per unit area, and so is the sum of the two new faces' energies. The rigid one moves the two sides apart with no atom relaxed, and the traction is its slope with the opening. r²SCAN relaxed a member in VASP 6.6.1 (a patched build), and any other functional is a single point on its structures, strained to its own lattice but for HSE06 and r²SCAN+rVV10. The main method missed its check against published measurements, most of them taken from abstracts or at second hand: Griffith's toughness was off by 64% (1.3 MPa√m) at the median of 12 measured planes of metallic crystals, and too low in 9, as plastic flow adds to the real one, and the order was right in 60% of the pairs whose measurements differ by over 30%. The plane of lowest toughness was one that is seen to cleave most readily in 36 of 47 crystals."], "members": [{"member": "(0 0 0 1)", "note": "r²SCAN gave the host's atoms at the faces moments of up to 0.16 μB, though the crystal isn't a magnet. It tends to overstate metals' magnetism. The wider slab's relaxation reaches its held middle, whose bonds changed by up to 4.2% and whose forces reach 0.3 eV/Å. So a thicker slab may give a lower work.", "r2SCAN": 3.21, "PBEsol": 3.34, "RPBE": 2.73, "r2SCAN+rVV10": 3.6}, {"member": "(1 0 -1 0)", "note": "No wider cell was searched.", "r2SCAN": 2.63, "PBEsol": 2.76, "RPBE": 2.17, "r2SCAN+rVV10": 3.04}, {"member": "(0 1 -1 2)", "note": "No wider cell was searched. From either of two starts, a single point for PBEsol's value kept under half the moments of the state that it repeats, so it may be another magnetic state's. From either of two starts, a single point for RPBE's value kept under half the moments of the state that it repeats, so it may be another magnetic state's.", "r2SCAN": 3.61, "PBEsol": 3.65, "RPBE": 2.98, "r2SCAN+rVV10": 4.02}, {"member": "(1 1 -2 0)", "note": "No wider cell was searched.", "r2SCAN": 3.15, "PBEsol": 3.21, "RPBE": 2.58, "r2SCAN+rVV10": 3.55}], "agreement": {"margin": 0.03, "all methods": {"on_each_member's_sign": {"agree": 4, "disagree": 0}, "on_each_pair's_order": {"agree": 6, "disagree": 0}}, "PBEsol against r2SCAN": {"on_each_member's_sign": {"agree": 4, "disagree": 0}, "on_each_pair's_order": {"agree": 6, "disagree": 0}, "mean_difference": 0.09, "mean_absolute_difference_as_percent_of_the_mean_size": 2.9, "mean_absolute_difference_in_changes_between_members_as_percent_of_their_mean_size": 11.3}, "RPBE against r2SCAN": {"on_each_member's_sign": {"agree": 4, "disagree": 0}, "on_each_pair's_order": {"agree": 6, "disagree": 0}, "mean_difference": -0.535, "mean_absolute_difference_as_percent_of_the_mean_size": 17.0, "mean_absolute_difference_in_changes_between_members_as_percent_of_their_mean_size": 20.0}, "r2SCAN+rVV10 against r2SCAN": {"on_each_member's_sign": {"agree": 4, "disagree": 0}, "on_each_pair's_order": {"agree": 6, "disagree": 0}, "mean_difference": 0.402, "mean_absolute_difference_as_percent_of_the_mean_size": 12.8, "mean_absolute_difference_in_changes_between_members_as_percent_of_their_mean_size": 2.3}}}, {"quantity": "the peak of the rigid traction, in GPa", "methods_and_checks": ["The work of separation is the energy to part the crystal at a cut, per unit area, and so is the sum of the two new faces' energies. The rigid one moves the two sides apart with no atom relaxed, and the traction is its slope with the opening. r²SCAN relaxed a member in VASP 6.6.1 (a patched build), and any other functional is a single point on its structures, strained to its own lattice but for HSE06 and r²SCAN+rVV10. The main method missed its check against published measurements, most of them taken from abstracts or at second hand: Griffith's toughness was off by 64% (1.3 MPa√m) at the median of 12 measured planes of metallic crystals, and too low in 9, as plastic flow adds to the real one, and the order was right in 60% of the pairs whose measurements differ by over 30%. The plane of lowest toughness was one that is seen to cleave most readily in 36 of 47 crystals."], "members": [{"member": "(0 0 0 1)", "note": "r²SCAN gave the host's atoms at the faces moments of up to 0.16 μB, though the crystal isn't a magnet. It tends to overstate metals' magnetism. The wider slab's relaxation reaches its held middle, whose bonds changed by up to 4.2% and whose forces reach 0.3 eV/Å. So a thicker slab may give a lower work.", "r2SCAN": 24.0, "PBEsol": 23.0, "RPBE": 20.5, "r2SCAN+rVV10": 24.8}, {"member": "(1 0 -1 0)", "note": "No wider cell was searched.", "r2SCAN": 20.7, "PBEsol": 19.7, "RPBE": 17.4, "r2SCAN+rVV10": 21.4}, {"member": "(0 1 -1 2)", "note": "No wider cell was searched. From either of two starts, a single point for PBEsol's value kept under half the moments of the state that it repeats, so it may be another magnetic state's. From either of two starts, a single point for RPBE's value kept under half the moments of the state that it repeats, so it may be another magnetic state's.", "r2SCAN": 26.2, "PBEsol": 24.9, "RPBE": 22.1, "r2SCAN+rVV10": 26.9}, {"member": "(1 1 -2 0)", "note": "No wider cell was searched.", "r2SCAN": 25.3, "PBEsol": 24.2, "RPBE": 21.3, "r2SCAN+rVV10": 26.0}], "agreement": {"margin": 0.3, "all methods": {"on_each_member's_sign": {"agree": 4, "disagree": 0}, "on_each_pair's_order": {"agree": 6, "disagree": 0}}, "PBEsol against r2SCAN": {"on_each_member's_sign": {"agree": 4, "disagree": 0}, "on_each_pair's_order": {"agree": 6, "disagree": 0}, "mean_difference": -1.1, "mean_absolute_difference_as_percent_of_the_mean_size": 4.6, "mean_absolute_difference_in_changes_between_members_as_percent_of_their_mean_size": 5.6}, "RPBE against r2SCAN": {"on_each_member's_sign": {"agree": 4, "disagree": 0}, "on_each_pair's_order": {"agree": 6, "disagree": 0}, "mean_difference": -3.72, "mean_absolute_difference_as_percent_of_the_mean_size": 15.5, "mean_absolute_difference_in_changes_between_members_as_percent_of_their_mean_size": 16.3}, "r2SCAN+rVV10 against r2SCAN": {"on_each_member's_sign": {"agree": 4, "disagree": 0}, "on_each_pair's_order": {"agree": 6, "disagree": 0}, "mean_difference": 0.725, "mean_absolute_difference_as_percent_of_the_mean_size": 3.0, "mean_absolute_difference_in_changes_between_members_as_percent_of_their_mean_size": 1.7}}}, {"quantity": "Griffith's toughness at its least, in MPa√m", "methods_and_checks": ["The work of separation is the energy to part the crystal at a cut, per unit area, and so is the sum of the two new faces' energies. The rigid one moves the two sides apart with no atom relaxed, and the traction is its slope with the opening. r²SCAN relaxed a member in VASP 6.6.1 (a patched build), and any other functional is a single point on its structures, strained to its own lattice but for HSE06 and r²SCAN+rVV10. The main method missed its check against published measurements, most of them taken from abstracts or at second hand: Griffith's toughness was off by 64% (1.3 MPa√m) at the median of 12 measured planes of metallic crystals, and too low in 9, as plastic flow adds to the real one, and the order was right in 60% of the pairs whose measurements differ by over 30%. The plane of lowest toughness was one that is seen to cleave most readily in 36 of 47 crystals."], "members": [{"member": "(0 0 0 1)", "note": "r²SCAN gave the host's atoms at the faces moments of up to 0.16 μB, though the crystal isn't a magnet. It tends to overstate metals' magnetism. The wider slab's relaxation reaches its held middle, whose bonds changed by up to 4.2% and whose forces reach 0.3 eV/Å. So a thicker slab may give a lower work.", "r2SCAN": 0.83}, {"member": "(1 0 -1 0)", "note": "No wider cell was searched.", "r2SCAN": 0.58}, {"member": "(0 1 -1 2)", "note": "No wider cell was searched. From either of two starts, a single point for PBEsol's value kept under half the moments of the state that it repeats, so it may be another magnetic state's. From either of two starts, a single point for RPBE's value kept under half the moments of the state that it repeats, so it may be another magnetic state's.", "r2SCAN": 0.67}, {"member": "(1 1 -2 0)", "note": "No wider cell was searched.", "r2SCAN": 0.59}]}]}